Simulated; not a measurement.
{"formula": "BaRuTeO6", "space_group": "P312", "property": "band gap", "method": {"name": "HSE06, without phonons or spin–orbit coupling", "program": "dft", "known_error": "In our one test on a magnet of a 4d or 5d metal HSE06's gap was about 2 eV wider than the measured one, and in 44 magnetic insulators of 3d metals it missed by 0.7 eV on average."}, "notes": ["Whether the gap is direct is judged in the zone of the magnetic cell, which is twice as large as the crystal's primitive cell and folds its bands.", "Spin–orbit coupling, which is left out, may change this gap.", "The remaining notes are on the crystal's structure and ground state.", "The magnetic orders were compared without spin–orbit coupling, which is strong on Ru, and can change which is lowest.", "r²SCAN can choose the wrong magnetic order, or give one to a crystal that really has none."], "caution": "The crystal's structure or ground state is in some doubt; see the notes after the results.", "structure": {"cell": {"a": 5.273, "c": 5.759}, "sites": [["Ba", "1a", 0, 0, 0], ["Ru", "1d", "1/3", "2/3", 0.5], ["Te", "1f", "2/3", "1/3", 0.5], ["O", "6l", 0.3905, 0.0066, 0.6917]], "relaxed_in": "r²SCAN", "starting_structure": "a calculated one, made by putting other elements into a structure from the Materials Project or the Crystallography Open Database and relaxing it with the learned potential PET-OMat"}, "values": {"band_gap_eV": 2.16, "gap_type": "indirect, but nearly direct", "least_direct_gap_eV": 2.18, "band_gap_with_spin_orbit_eV": null}, "ground_state": {"method": "r²SCAN", "program": "dft", "energy_above_hull_meV_per_atom": 0, "band_gap_eV": 0.69, "band_gap_with_spin_orbit_eV": 0.62, "magnetic_order": "antiferromagnetic", "kind_of_order_is_decided_in_this_method": false}, "notes_on_the_results": {"notes": ["HSE06 with spin–orbit coupling isn't set up here for magnets. The change that the coupling makes in r²SCAN would leave a gap of 2.09 eV, but what it does to this partly filled shell there needn't hold in HSE06.", "The remaining notes are on the crystal's structure and ground state.", "The magnetic order is undecided, since the lowest states are too close to rank with confidence.", "The gap depends on the order: in r²SCAN and on the same k-points, another state, with a net moment of 2.0 μB per formula unit, has a gap that is 0.09 eV narrower."]}, "run_times": {"this_property": ["HSE06 single point with band energies (18 atoms, 32 k-points, bands at 3 k-points, spin-polarised): 47 s on 16 vCPUs (AMD EPYC)."]}}